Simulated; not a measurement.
{"material": "monolayer SnS₂ on RuO₂(110)", "family": "contacts to monolayer semiconductors", "design": {"channel": "SnS2", "contact": "RuO2", "face": null}, "system": "monolayer SnS₂ on RuO₂(110)", "channel": "SnS₂", "contact": "RuO₂", "contact_structure": "rutile", "contact_face": "(110)", "method": "One unstrained sheet on a slab of the contact, relaxed in r²SCAN+rVV10 by our DFT code, with 0.1 eV of Gaussian smearing, from a structure that the learned potential PET-MAD had chosen and relaxed. The free sheet's HSE06 band edges, with spin–orbit shifts from r²SCAN in VASP, are placed by the electrostatic potential at the sheet's innermost atoms. The values are the cells' weighted mean.", "check_against_measurements": {"summary": "Against published spectra of 18 monolayers on clean conductors (such as those of Bruix et al.), hole barriers were 0.20 eV off (root mean square, and 0.64 at worst), and the change from one channel to another 0.13 eV off, while three monolayer transistors' electron barriers (Xing et al. and Liu et al.) were 0.16 to 0.63 eV under the calculated ones. The change from one contact to another is much less sure: in those spectra it was 0.23 eV off, no better than predicting no change (0.20), and in devices, mostly of thicker flakes that were calculated as one sheet, it was 0.34 eV off against 0.42, a gain that rests on one laboratory's series, with only 5 of 14 large calculated changes measured at half their size or more. One more measured contact gave no result, as its relaxation didn't settle. A later comparison, with one spectrum each of MoSSe, WSSe, PtTe₂, phosphorene, arsenene and PbI₂ (such as that of Sakano et al.), was worse: their hole barriers were 0.38 eV off (0.73 for phosphorene), and a change of channel 0.41 eV, against 0.73 for predicting none. Beyond those, only the dichalcogenides of Mo and W, PtSe₂, InSe and GaSe were compared. The other properties, the metallic compounds and most of the other contacts weren't.", "properties": {"electron barrier": {"bar": "missed, with an error of 0.23 eV in a change of contact in spectra, against 0.20 for predicting no change, though it met the bar in devices and, over all the spectra, for a change of channel", "least_change_taken_as_resolved": "0.45 eV"}, "hole barrier": {"bar": "missed, with an error of 0.23 eV in a change of contact in spectra, against 0.20 for predicting no change, though it met the bar in devices and, over all the spectra, for a change of channel", "least_change_taken_as_resolved": "0.45 eV"}}, "failed": {"a barrier's change between two contacts, against spectra": "an error in a change of 0.23 eV, against a bar of 0.40 and 0.20 for predicting no change, though it beat that against devices"}}, "limits": "This is an ideal, clean and static contact to an undoped sheet, unlike a metal that is evaporated straight onto one. The free sheet's edges are moved rigidly, which leaves out the contact's screening of the gap and the mixing of their states. Barriers read from transistors can be far lower. Only pure Fe, Co and Ni have spin, and no charge density wave is looked for, though a contact's free top layer can relax into one. The sheet can shift one thin slab's work function by up to about 0.3 eV.", "definitions": "The electron barrier is the sheet's conduction edge less the Fermi level, and the hole barrier the Fermi level less its valence edge. The spacing is between the two facing planes of atoms. The work of separation parts the two without letting either relax.", "free_sheet": {"structure": "1T", "lattice_A": [3.655, 3.655], "ionisation_energy_eV": 7.399, "electron_affinity_eV": 4.935}, "values": {"electron_barrier_eV": 0.641, "hole_barrier_eV": 1.822, "work_function_of_slab_underside_eV": 5.509, "vacuum_level_change_on_adding_sheet_eV": 0.069, "rigid_work_of_separation_J_per_m2": 0.335, "spacing_between_outer_planes_A": 2.396}, "cells": [{"contact_thickness": "9 planes", "contact_strains": [0.0195, 0.0129], "area_A2": 80.99, "weight": 0.5, "values": {"electron_barrier_eV": 0.645, "hole_barrier_eV": 1.819, "work_function_of_slab_underside_eV": 5.502, "vacuum_level_change_on_adding_sheet_eV": 0.079, "rigid_work_of_separation_J_per_m2": 0.336, "spacing_between_outer_planes_A": 2.395}, "largest_force_eV_per_A": 0.013, "structure_from_learned_potential": {"cell_A": [[-0.0, 6.331, 0.0], [-12.793, -3.165, 0.0], [0.0, 0.0, 27.918]], "symbols": ["Sn", "S", "S", "Sn", "S", "S", "Sn", "S", "S", "Sn", "S", "S", "Sn", "S", "S", "Sn", "S", "S", "Sn", "S", "S", "O", "O", "O", "O", "O", "O", "O", "O", "O", "O", "O", "O", "Ru", "Ru", "Ru", "Ru", "Ru", "Ru", "Ru", "Ru", "O", "O", "O", "O", "O", "O", "O", "O", "O", "O", "O", "O", "O", "O", "O", "O", "Ru", "Ru", "Ru", "Ru", "Ru", "Ru", "Ru", "Ru", "O", "O", "O", "O", "O", "O", "O", "O", "O", "O", "O", "O", "O", "O", "O", "O", "Ru", "Ru", "Ru", "Ru", "Ru", "Ru", "Ru", "Ru", "O", "O", "O", "O"], "positions_A": [[-19.653, 3.682, 19.436], [-19.654, 5.775, 20.908], [-17.814, 4.741, 17.97], [-16.0, 3.684, 19.433], [-16.002, 5.802, 20.9], [-14.186, 4.74, 17.97], [-17.828, 6.843, 19.435], [-17.817, 8.952, 20.898], [-16.0, 7.901, 17.925], [-12.347, 3.683, 19.44], [-12.349, 5.776, 20.909], [-10.512, 4.741, 17.957], [-14.173, 6.843, 19.436], [-14.187, 8.952, 20.899], [-12.328, 7.908, 18.02], [-8.695, 3.681, 19.458], [-8.696, 5.8, 20.917], [-6.879, 4.74, 18.018], [-10.512, 6.846, 19.457], [-10.513, 8.964, 20.918], [-8.696, 7.906, 17.955], [0.008, 0.004, 15.509], [-6.4, 0.003, 15.509], [-0.0, 3.158, 15.509], [-6.398, 3.157, 15.509], [-1.996, 4.747, 14.435], [-8.395, -1.585, 14.444], [-1.998, 1.58, 14.445], [-8.394, 1.58, 14.431], [-10.8, 1.579, 14.445], [-4.406, 4.745, 14.436], [-10.801, -1.586, 14.432], [-4.403, 1.579, 14.446], [-0.003, 4.745, 14.448], [-6.4, -1.587, 14.448], [-0.002, 1.579, 14.451], [-6.402, 1.579, 14.452], [-3.201, -0.004, 14.313], [-9.597, -0.003, 14.31], [-3.201, 3.164, 14.315], [-9.598, 3.162, 14.31], [0.0, 0.0, 13.166], [-6.397, 0.0, 13.166], [0.0, 3.166, 13.166], [-6.397, 3.166, 13.166], [-9.595, 3.166, 12.442], [-3.198, 0.0, 12.442], [-9.595, 0.0, 12.442], [-3.198, 3.166, 12.442], [-11.549, 1.583, 11.234], [-5.152, 4.748, 11.234], [-11.549, -1.583, 11.234], [-5.152, 1.583, 11.234], [-7.641, 1.583, 11.234], [-1.245, 4.748, 11.234], [-7.641, -1.583, 11.234], [-1.245, 1.583, 11.234], [-9.595, 1.583, 11.232], [-3.198, 4.748, 11.232], [-9.595, -1.583, 11.232], [-3.198, 1.583, 11.232], [0.0, 0.0, 11.232], [-6.397, 0.0, 11.232], [0.0, 3.166, 11.232], [-6.397, 3.166, 11.232], [-9.595, 3.166, 9.993], [-3.198, 0.0, 9.993], [-9.595, 0.0, 9.993], [-3.198, 3.166, 9.993], [-6.397, 3.166, 9.329], [0.0, 0.0, 9.329], [-6.397, 0.0, 9.329], [0.0, 3.166, 9.329], [-8.35, 1.583, 8.014], [-1.954, 4.748, 8.014], [-8.35, -1.583, 8.014], [-1.954, 1.583, 8.014], [-4.443, 1.583, 8.014], [-10.84, 1.583, 8.014], [-4.443, 4.748, 8.014], [-10.84, -1.583, 8.014], [-6.397, 1.583, 8.085], [0.0, 4.748, 8.085], [-6.397, -1.583, 8.085], [0.0, 1.583, 8.085], [-9.595, 3.166, 8.085], [-3.198, 0.0, 8.085], [-9.595, 0.0, 8.085], [-3.198, 3.166, 8.085], [-6.397, 3.166, 7.0], [0.0, 0.0, 7.0], [-6.397, 0.0, 7.0], [0.0, 3.166, 7.0]]}, "structure_after_dft": {"cell_A": [[-0.0, 6.331, 0.0], [-12.793, -3.165, 0.0], [0.0, 0.0, 27.918]], "symbols": ["Sn", "S", "S", "Sn", "S", "S", "Sn", "S", "S", "Sn", "S", "S", "Sn", "S", "S", "Sn", "S", "S", "Sn", "S", "S", "O", "O", "O", "O", "O", "O", "O", "O", "O", "O", "O", "O", "Ru", "Ru", "Ru", "Ru", "Ru", "Ru", "Ru", "Ru", "O", "O", "O", "O", "O", "O", "O", "O", "O", "O", "O", "O", "O", "O", "O", "O", "Ru", "Ru", "Ru", "Ru", "Ru", "Ru", "Ru", "Ru", "O", "O", "O", "O", "O", "O", "O", "O", "O", "O", "O", "O", "O", "O", "O", "O", "Ru", "Ru", "Ru", "Ru", "Ru", "Ru", "Ru", "Ru", "O", "O", "O", "O"], "positions_A": [[-19.654, 3.682, 19.363], [-19.65, 5.775, 20.837], [-17.811, 4.741, 17.902], [-16.0, 3.694, 19.375], [-16.0, 5.815, 20.833], [-14.189, 4.741, 17.901], [-17.829, 6.848, 19.358], [-17.818, 8.953, 20.829], [-16.0, 7.91, 17.86], [-12.346, 3.682, 19.364], [-12.35, 5.775, 20.837], [-10.503, 4.746, 17.894], [-14.172, 6.848, 19.359], [-14.183, 8.953, 20.83], [-12.321, 7.908, 17.944], [-8.694, 3.688, 19.396], [-8.693, 5.808, 20.855], [-6.887, 4.743, 17.943], [-10.513, 6.853, 19.396], [-10.514, 8.973, 20.855], [-8.704, 7.911, 17.893], [-0.0, 0.005, 15.509], [-6.393, 0.005, 15.509], [-0.001, 3.16, 15.513], [-6.392, 3.161, 15.512], [-1.984, 4.748, 14.406], [-8.38, -1.583, 14.417], [-1.985, 1.583, 14.417], [-8.381, 1.583, 14.408], [-10.812, 1.583, 14.417], [-4.414, 4.748, 14.405], [-10.81, -1.582, 14.407], [-4.414, 1.583, 14.416], [-0.004, 4.748, 14.447], [-6.394, -1.583, 14.447], [0.001, 1.584, 14.455], [-6.4, 1.583, 14.455], [-3.199, -0.001, 14.305], [-9.596, 0.0, 14.305], [-3.199, 3.167, 14.305], [-9.596, 3.166, 14.305], [0.0, 0.0, 13.165], [-6.397, 0.0, 13.165], [0.0, 3.166, 13.165], [-6.397, 3.166, 13.165], [-9.595, 3.166, 12.443], [-3.198, 0.0, 12.443], [-9.595, 0.0, 12.443], [-3.198, 3.166, 12.443], [-11.549, 1.583, 11.247], [-5.152, 4.748, 11.247], [-11.549, -1.583, 11.247], [-5.152, 1.583, 11.247], [-7.641, 1.583, 11.247], [-1.245, 4.748, 11.247], [-7.641, -1.583, 11.247], [-1.245, 1.583, 11.247], [-9.595, 1.583, 11.247], [-3.198, 4.748, 11.247], [-9.595, -1.583, 11.247], [-3.198, 1.583, 11.247], [0.0, 0.0, 11.247], [-6.397, 0.0, 11.247], [0.0, 3.166, 11.247], [-6.397, 3.166, 11.247], [-9.595, 3.166, 10.013], [-3.198, 0.0, 10.013], [-9.595, 0.0, 10.013], [-3.198, 3.166, 10.013], [-6.397, 3.166, 9.366], [0.0, 0.0, 9.366], [-6.397, 0.0, 9.366], [0.0, 3.166, 9.366], [-8.35, 1.583, 8.056], [-1.954, 4.748, 8.056], [-8.35, -1.583, 8.056], [-1.954, 1.583, 8.056], [-4.443, 1.583, 8.056], [-10.84, 1.583, 8.056], [-4.443, 4.748, 8.056], [-10.84, -1.583, 8.056], [-6.397, 1.583, 8.117], [0.0, 4.748, 8.117], [-6.397, -1.583, 8.117], [0.0, 1.583, 8.117], [-9.595, 3.166, 8.117], [-3.198, 0.0, 8.117], [-9.595, 0.0, 8.117], [-3.198, 3.166, 8.117], [-6.397, 3.166, 7.046], [0.0, 0.0, 7.046], [-6.397, 0.0, 7.046], [0.0, 3.166, 7.046]]}}, {"contact_thickness": "12 planes", "contact_strains": [0.0195, 0.0129], "area_A2": 80.99, "weight": 0.5, "values": {"electron_barrier_eV": 0.638, "hole_barrier_eV": 1.826, "work_function_of_slab_underside_eV": 5.515, "vacuum_level_change_on_adding_sheet_eV": 0.059, "rigid_work_of_separation_J_per_m2": 0.333, "spacing_between_outer_planes_A": 2.398}, "largest_force_eV_per_A": 0.015, "structure_from_learned_potential": {"cell_A": [[-0.0, 6.331, 0.0], [-12.793, -3.165, 0.0], [0.0, 0.0, 31.062]], "symbols": ["Sn", "S", "S", "Sn", "S", "S", "Sn", "S", "S", "Sn", "S", "S", "Sn", "S", "S", "Sn", "S", "S", "Sn", "S", "S", "O", "O", "O", "O", "O", "O", "O", "O", "O", "O", "O", "O", "Ru", "Ru", "Ru", "Ru", "Ru", "Ru", "Ru", "Ru", "O", "O", "O", "O", "O", "O", "O", "O", "O", "O", "O", "O", "O", "O", "O", "O", "Ru", "Ru", "Ru", "Ru", "Ru", "Ru", "Ru", "Ru", "O", "O", "O", "O", "O", "O", "O", "O", "O", "O", "O", "O", "O", "O", "O", "O", "Ru", "Ru", "Ru", "Ru", "Ru", "Ru", "Ru", "Ru", "O", "O", "O", "O", "O", "O", "O", "O", "O", "O", "O", "O", "O", "O", "O", "O", "Ru", "Ru", "Ru", "Ru", "Ru", "Ru", "Ru", "Ru", "O", "O", "O", "O"], "positions_A": [[-11.43, 3.679, 22.578], [-11.42, 5.788, 24.041], [-9.603, 4.739, 21.069], [-7.776, 3.682, 22.578], [-7.79, 5.79, 24.043], [-5.93, 4.746, 21.164], [-9.603, 6.853, 22.577], [-9.604, 8.971, 24.044], [-7.789, 7.909, 21.114], [-4.115, 3.683, 22.601], [-4.116, 5.8, 24.062], [-2.3, 4.742, 21.099], [-5.949, 6.851, 22.585], [-5.952, 8.946, 24.053], [-4.114, 7.908, 21.101], [-0.463, 3.682, 22.579], [-0.464, 5.775, 24.051], [1.377, 4.742, 21.113], [-2.298, 6.847, 22.602], [-2.299, 8.966, 24.06], [-0.482, 7.907, 21.161], [-0.001, -0.007, 18.65], [-6.393, 0.005, 18.65], [-0.002, 3.17, 18.651], [-6.394, 3.159, 18.651], [-1.998, 4.745, 17.574], [-8.393, -1.586, 17.579], [-1.998, 1.58, 17.588], [-8.395, 1.58, 17.587], [-10.8, 1.579, 17.588], [-4.404, 4.745, 17.589], [-10.803, -1.586, 17.579], [-4.405, 1.579, 17.575], [-0.005, 4.745, 17.594], [-6.4, -1.585, 17.591], [-0.004, 1.58, 17.59], [-6.399, 1.58, 17.594], [-3.201, -0.003, 17.453], [-9.598, -0.005, 17.456], [-3.201, 3.162, 17.453], [-9.598, 3.164, 17.457], [0.0, 0.0, 16.306], [-6.397, 0.0, 16.306], [0.0, 3.166, 16.306], [-6.397, 3.166, 16.306], [-9.595, 3.166, 15.587], [-3.198, 0.0, 15.587], [-9.595, 0.0, 15.587], [-3.198, 3.166, 15.587], [-11.549, 1.583, 14.374], [-5.152, 4.748, 14.374], [-11.549, -1.583, 14.374], [-5.152, 1.583, 14.374], [-7.641, 1.583, 14.374], [-1.245, 4.748, 14.374], [-7.641, -1.583, 14.374], [-1.245, 1.583, 14.374], [-9.595, 1.583, 14.381], [-3.198, 4.748, 14.381], [-9.595, -1.583, 14.381], [-3.198, 1.583, 14.381], [0.0, 0.0, 14.381], [-6.397, 0.0, 14.381], [0.0, 3.166, 14.381], [-6.397, 3.166, 14.381], [-9.595, 3.166, 13.169], [-3.198, 0.0, 13.169], [-9.595, 0.0, 13.169], [-3.198, 3.166, 13.169], [-6.397, 3.166, 12.44], [0.0, 0.0, 12.44], [-6.397, 0.0, 12.44], [0.0, 3.166, 12.44], [-8.35, 1.583, 11.236], [-1.954, 4.748, 11.236], [-8.35, -1.583, 11.236], [-1.954, 1.583, 11.236], [-4.443, 1.583, 11.236], [-10.84, 1.583, 11.236], [-4.443, 4.748, 11.236], [-10.84, -1.583, 11.236], [-6.397, 1.583, 11.228], [0.0, 4.748, 11.228], [-6.397, -1.583, 11.228], [0.0, 1.583, 11.228], [-9.595, 3.166, 11.228], [-3.198, 0.0, 11.228], [-9.595, 0.0, 11.228], [-3.198, 3.166, 11.228], [-6.397, 3.166, 9.995], [0.0, 0.0, 9.995], [-6.397, 0.0, 9.995], [0.0, 3.166, 9.995], [-3.198, 3.166, 9.327], [-9.595, 3.166, 9.327], [-3.198, 0.0, 9.327], [-9.595, 0.0, 9.327], [-5.152, 1.583, 8.015], [-11.549, 1.583, 8.015], [-5.152, 4.748, 8.015], [-11.549, -1.583, 8.015], [-1.245, 1.583, 8.015], [-7.641, 1.583, 8.015], [-1.245, 4.748, 8.015], [-7.641, -1.583, 8.015], [-3.198, 1.583, 8.087], [-9.595, 1.583, 8.087], [-3.198, 4.748, 8.087], [-9.595, -1.583, 8.087], [-6.397, 3.166, 8.087], [0.0, 0.0, 8.087], [-6.397, 0.0, 8.087], [0.0, 3.166, 8.087], [-3.198, 3.166, 7.0], [-9.595, 3.166, 7.0], [-3.198, 0.0, 7.0], [-9.595, 0.0, 7.0]]}, "structure_after_dft": {"cell_A": [[-0.0, 6.331, 0.0], [-12.793, -3.165, 0.0], [0.0, 0.0, 31.062]], "symbols": ["Sn", "S", "S", "Sn", "S", "S", "Sn", "S", "S", "Sn", "S", "S", "Sn", "S", "S", "Sn", "S", "S", "Sn", "S", "S", "O", "O", "O", "O", "O", "O", "O", "O", "O", "O", "O", "O", "Ru", "Ru", "Ru", "Ru", "Ru", "Ru", "Ru", "Ru", "O", "O", "O", "O", "O", "O", "O", "O", "O", "O", "O", "O", "O", "O", "O", "O", "Ru", "Ru", "Ru", "Ru", "Ru", "Ru", "Ru", "Ru", "O", "O", "O", "O", "O", "O", "O", "O", "O", "O", "O", "O", "O", "O", "O", "O", "Ru", "Ru", "Ru", "Ru", "Ru", "Ru", "Ru", "Ru", "O", "O", "O", "O", "O", "O", "O", "O", "O", "O", "O", "O", "O", "O", "O", "O", "Ru", "Ru", "Ru", "Ru", "Ru", "Ru", "Ru", "Ru", "O", "O", "O", "O"], "positions_A": [[-11.432, 3.683, 22.497], [-11.42, 5.788, 23.968], [-9.603, 4.745, 20.999], [-7.774, 3.683, 22.498], [-7.786, 5.789, 23.968], [-5.924, 4.743, 21.082], [-9.603, 6.86, 22.513], [-9.603, 8.98, 23.972], [-7.792, 7.907, 21.04], [-4.116, 3.688, 22.534], [-4.117, 5.808, 23.993], [-2.306, 4.746, 21.032], [-5.948, 6.848, 22.502], [-5.953, 8.941, 23.976], [-4.106, 7.912, 21.033], [-0.464, 3.683, 22.502], [-0.46, 5.776, 23.975], [1.379, 4.742, 21.04], [-2.297, 6.854, 22.534], [-2.295, 8.974, 23.993], [-0.489, 7.909, 21.081], [0.005, -0.005, 18.647], [-6.396, 0.005, 18.644], [0.003, 3.17, 18.645], [-6.398, 3.161, 18.648], [-1.986, 4.749, 17.546], [-8.382, -1.582, 17.545], [-1.985, 1.583, 17.556], [-8.382, 1.583, 17.555], [-10.809, 1.583, 17.555], [-4.414, 4.748, 17.556], [-10.809, -1.583, 17.544], [-4.412, 1.583, 17.545], [-0.004, 4.749, 17.589], [-6.401, -1.583, 17.582], [0.002, 1.582, 17.582], [-6.395, 1.584, 17.589], [-3.199, 0.0, 17.44], [-9.596, -0.001, 17.44], [-3.199, 3.166, 17.44], [-9.596, 3.167, 17.44], [0.0, 0.0, 16.298], [-6.397, 0.0, 16.298], [0.0, 3.166, 16.298], [-6.397, 3.166, 16.298], [-9.595, 3.166, 15.582], [-3.198, 0.0, 15.582], [-9.595, 0.0, 15.582], [-3.198, 3.166, 15.582], [-11.549, 1.583, 14.388], [-5.152, 4.748, 14.388], [-11.549, -1.583, 14.388], [-5.152, 1.583, 14.388], [-7.641, 1.583, 14.388], [-1.245, 4.748, 14.388], [-7.641, -1.583, 14.388], [-1.245, 1.583, 14.388], [-9.595, 1.583, 14.387], [-3.198, 4.748, 14.387], [-9.595, -1.583, 14.387], [-3.198, 1.583, 14.387], [0.0, 0.0, 14.387], [-6.397, 0.0, 14.387], [0.0, 3.166, 14.387], [-6.397, 3.166, 14.387], [-9.595, 3.166, 13.174], [-3.198, 0.0, 13.174], [-9.595, 0.0, 13.174], [-3.198, 3.166, 13.174], [-6.397, 3.166, 12.459], [0.0, 0.0, 12.459], [-6.397, 0.0, 12.459], [0.0, 3.166, 12.459], [-8.35, 1.583, 11.245], [-1.954, 4.748, 11.245], [-8.35, -1.583, 11.245], [-1.954, 1.583, 11.245], [-4.443, 1.583, 11.245], [-10.84, 1.583, 11.245], [-4.443, 4.748, 11.245], [-10.84, -1.583, 11.245], [-6.397, 1.583, 11.245], [0.0, 4.748, 11.245], [-6.397, -1.583, 11.245], [0.0, 1.583, 11.245], [-9.595, 3.166, 11.245], [-3.198, 0.0, 11.245], [-9.595, 0.0, 11.245], [-3.198, 3.166, 11.245], [-6.397, 3.166, 10.014], [0.0, 0.0, 10.014], [-6.397, 0.0, 10.014], [0.0, 3.166, 10.014], [-3.198, 3.166, 9.366], [-9.595, 3.166, 9.366], [-3.198, 0.0, 9.366], [-9.595, 0.0, 9.366], [-5.152, 1.583, 8.054], [-11.549, 1.583, 8.054], [-5.152, 4.748, 8.054], [-11.549, -1.583, 8.054], [-1.245, 1.583, 8.054], [-7.641, 1.583, 8.054], [-1.245, 4.748, 8.054], [-7.641, -1.583, 8.054], [-3.198, 1.583, 8.12], [-9.595, 1.583, 8.12], [-3.198, 4.748, 8.12], [-9.595, -1.583, 8.12], [-6.397, 3.166, 8.12], [0.0, 0.0, 8.12], [-6.397, 0.0, 8.12], [0.0, 3.166, 8.12], [-3.198, 3.166, 7.046], [-9.595, 3.166, 7.046], [-3.198, 0.0, 7.046], [-9.595, 0.0, 7.046]]}}], "run_times": ["starting structure from the learned potential PET-MAD, 2 runs (93 to 117 atoms): 91 to 93 s each on 16 vCPUs (AMD EPYC, Intel Xeon).", "r²SCAN+rVV10 relaxation in our DFT code (93 atoms): 333 s on 16 vCPUs (AMD EPYC).", "r²SCAN+rVV10 single point in our DFT code, 2 runs (93 to 117 atoms): 134 to 173 s each on 60 vCPUs (AMD EPYC).", "r²SCAN+rVV10 single points on the whole and its two parts in our DFT code (93 atoms): 140 s on 16 vCPUs (AMD EPYC).", "r²SCAN+rVV10 relaxation in our DFT code (117 atoms): 240 s on 60 vCPUs (AMD EPYC).", "r²SCAN+rVV10 single points on the whole and its two parts in our DFT code (117 atoms): 275 s on 60 vCPUs (AMD EPYC)."]}